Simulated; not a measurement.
{"formula": "RbCeIn2Cl6", "space_group": "R3", "property": "band gap", "method": {"name": "HSE06, without phonons or spin–orbit coupling", "program": "dft", "known_error": "We have no test on such magnets, and in our tests on 44 magnetic insulators of 3d metals HSE06 missed the measured gap by 0.7 eV on average."}, "notes": ["The least direct gap is taken within one spin.", "HSE06 with spin–orbit coupling isn't set up here for magnets.", "Spin–orbit coupling, which is left out, splits a partly filled f shell, and may change this gap markedly.", "Coordinates of k are in the reciprocal axes of the conventional cell.", "The remaining notes are on the crystal's structure and ground state.", "r²SCAN+U can choose the wrong magnetic order, or give one to a crystal that really has none."], "caution": "The crystal's structure or ground state is in some doubt; see the notes after the results.", "structure": {"cell": {"a": 8.03, "c": 19.168}, "sites": [["Rb", "3a", 0, 0, 0], ["Ce", "3a", 0, 0, 0.4839], ["In", "3a", 0, 0, 0.271], ["In", "3a", 0, 0, 0.7797], ["Cl", "9b", 0.0043, 0.2618, 0.3864], ["Cl", "9b", 0.0045, 0.6011, 0.2192]], "relaxed_in": "r²SCAN+U (U = 1 eV on Ce)", "starting_structure": "a calculated one from the Alexandria database"}, "values": {"band_gap_eV": 4.4, "gap_type": "between opposite spins", "valence_top_at": "Γ", "conduction_bottom_at": "zone-boundary point k = (0, 0.5, 1)", "least_direct_gap_eV": 4.49, "least_direct_gap_at": "Γ", "band_gap_with_spin_orbit_eV": null, "sizes_of_the_largest_moments_within_atomic_spheres_μB": {"Ce": 0.98}}, "ground_state": {"method": "r²SCAN+U", "program": "dft", "energy_above_hull_meV_per_atom": 54, "band_gap_eV": 2.16, "magnetic_order": "ferromagnetic", "kind_of_order_is_decided_in_this_method": false}, "notes_on_the_results": {"notes": ["The valence top is in the minority spin, and the conduction bottom in the other.", "The remaining notes are on the crystal's structure and ground state.", "The magnetic order is undecided, since the lowest states are too close to rank with confidence. The spins lie 7.9 Å or more apart and hardly couple, so they would be paramagnetic at all but the lowest temperatures."]}, "run_times": {"this_property": ["HSE06 single point with band energies (10 atoms, 3×3×3 k-mesh, bands at 5 k-points, spin-polarised): 5.0 min on 16 vCPUs (Intel Xeon)."]}}